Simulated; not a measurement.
{"series": "added S (2 for each (1×1) cell), on bare B2 (110) faces of the class: metal", "what_changes": "the material, and with it the slab's cell and thickness", "about": "These values are gathered from the members' own records, and the series may have further members that aren't given here. A pair of members is compared in the methods that have both. The methods disagree on it if two put it in opposite orders, each by more than any stated margin, and it's otherwise too close to tell if one is within that margin. Signs are counted likewise. A percentage is null where the mean size is within the margin. Agreement between methods doesn't show that they're right.", "quantities": [{"quantity": "the mean energy of 1/2 S₂(g) → S(surface), in eV", "methods_and_checks": ["r²SCAN+rVV10, on the lowest structures that a search on learned potentials and DFT's relaxations found. A mean or a change counts from the starting surface. RPBE and rev-vdW-DF2 are single points on the r²SCAN+rVV10 structures and lattice, and of those only rev-vdW-DF2 has dispersion. The cell keeps the untreated lattice, so a modified layer can be strained. Energies have no zero-point, thermal or spin–orbit terms, and none is a barrier. Against measurements, r²SCAN+rVV10 overbound atoms on metals by a mean 12% of their bonds (28% for halogens), where RPBE erred by 5%, and its shifts of levels were off by 38%. Both missed our marks."], "members": [{"member": "bare NiAl(110), at 17.3 per nm²", "note": "Back bonds broken in the cell: 45. Added atoms that lie beneath a neighbour: 7. Atoms other than H, N, O, S and halogens that lie over 1.2 Å from the starting places that they best match: 7 Al (up to 4.4 Å; 7 lifted by over 1.5 Å, and at most 3.7) and 3 Ni (up to 2.7 Å). With so many moved, another matching of the atoms could give far fewer broken and new bonds. New bonds among the surface's own atoms: 9 Ni–Ni and 2 Al–Ni. Its own record lists a doubt.", "r²SCAN+rVV10": -1.98, "RPBE": -1.38, "rev-vdW-DF2": -1.87}, {"member": "bare RuAl(110), at 16.0 per nm²", "note": "Back bonds broken in the cell: 37. Added atoms that lie beneath a neighbour: 4. Atoms other than H, N, O, S and halogens that lie over 1.2 Å from the starting places that they best match: 6 Al (up to 4.0 Å; 6 lifted by over 1.5 Å, and at most 3.9) and 3 Ru (up to 2.4 Å). With so many moved, another matching of the atoms could give far fewer broken and new bonds. New bonds among the surface's own atoms: 1 Al–Ru and 4 Ru–Ru. Its own record lists a doubt.", "r²SCAN+rVV10": -2.09, "RPBE": -1.46, "rev-vdW-DF2": -2.0}], "agreement": {"margin": 0.03, "all methods": {"on_each_member's_sign": {"agree": 2, "disagree": 0}, "on_each_pair's_order": {"agree": 1, "disagree": 0}}, "RPBE against r²SCAN+rVV10": {"on_each_member's_sign": {"agree": 2, "disagree": 0}, "on_each_pair's_order": {"agree": 1, "disagree": 0}, "mean_difference": 0.615, "mean_absolute_difference_as_percent_of_the_mean_size": 30.2, "mean_absolute_difference_in_changes_between_members_as_percent_of_their_mean_size": 27.3}, "rev-vdW-DF2 against r²SCAN+rVV10": {"on_each_member's_sign": {"agree": 2, "disagree": 0}, "on_each_pair's_order": {"agree": 1, "disagree": 0}, "mean_difference": 0.1, "mean_absolute_difference_as_percent_of_the_mean_size": 4.9, "mean_absolute_difference_in_changes_between_members_as_percent_of_their_mean_size": 18.2}}}, {"quantity": "the change of the work function, in eV", "methods_and_checks": ["r²SCAN+rVV10, on the lowest structures that a search on learned potentials and DFT's relaxations found. A mean or a change counts from the starting surface. RPBE and rev-vdW-DF2 are single points on the r²SCAN+rVV10 structures and lattice, and of those only rev-vdW-DF2 has dispersion. The cell keeps the untreated lattice, so a modified layer can be strained. Energies have no zero-point, thermal or spin–orbit terms, and none is a barrier. Against measurements, r²SCAN+rVV10 overbound atoms on metals by a mean 12% of their bonds (28% for halogens), where RPBE erred by 5%, and its shifts of levels were off by 38%. Both missed our marks. A rebuilt layer's shift of levels depends on the structure that its search ended in, which all the methods share. In 76 such layers a second search moved it by a mean 22% (0.24 eV) in r²SCAN+rVV10, and by up to 2 eV, with a change of sign. It moved 78 plain overlayers' shifts by a mean 4%, and seven of those by 0.05 to 0.5 eV."], "members": [{"member": "bare NiAl(110), at 17.3 per nm²", "note": "Its own record lists a doubt.", "r²SCAN+rVV10": 0.72, "RPBE": 0.72, "rev-vdW-DF2": 0.72}, {"member": "bare RuAl(110), at 16.0 per nm²", "note": "Its own record lists a doubt.", "r²SCAN+rVV10": 0.92, "RPBE": 0.88, "rev-vdW-DF2": 0.79}], "agreement": {"margin": 0.03, "all methods": {"on_each_member's_sign": {"agree": 2, "disagree": 0}, "on_each_pair's_order": {"agree": 1, "disagree": 0}}, "RPBE against r²SCAN+rVV10": {"on_each_member's_sign": {"agree": 2, "disagree": 0}, "on_each_pair's_order": {"agree": 1, "disagree": 0}, "mean_difference": -0.02, "mean_absolute_difference_as_percent_of_the_mean_size": 2.4, "mean_absolute_difference_in_changes_between_members_as_percent_of_their_mean_size": 20.0}, "rev-vdW-DF2 against r²SCAN+rVV10": {"on_each_member's_sign": {"agree": 2, "disagree": 0}, "on_each_pair's_order": {"agree": 1, "disagree": 0}, "mean_difference": -0.065, "mean_absolute_difference_as_percent_of_the_mean_size": 7.9, "mean_absolute_difference_in_changes_between_members_as_percent_of_their_mean_size": 65.0}}}]}